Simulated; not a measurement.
{"formula": "InPO4", "space_group": "Cmcm", "property": "Raman spectrum", "method": {"name": "harmonic modes at Γ, from force constants, Born charges and Raman tensors by perturbation theory in r²SCAN, with Placzek's formula for a powder's areas at 532 nm and 300 K, off resonance", "program": "The DFT code, with our own scripts for the modes, their symmetries and their areas", "known_error": "In our tests on 40 insulators, half of 110 measured Raman lines were met within 1.4%, and nine in ten within 7%; the line of largest area was the one that is measured strongest in 8 of 10 crystals (whose spectra we took from memory), and no efficiency was set against a measured one."}, "notes": ["Strongest means of largest area. Widths aren't calculated, and a narrow line may stand taller.", "Only a few kinds of bond are examined in naming a mode's motion, so it may also stretch others.", "The remaining notes are on the crystal's structure and ground state.", "The gap in r²SCAN is typically 20 to 30% too narrow, by our tests."], "structure": {"cell": {"a": 5.334, "b": 8.029, "c": 6.813}, "sites": [["In", "4a", 0, 0, 0], ["P", "4c", 0, 0.3528, 0.25], ["O", "8f", 0, 0.2537, 0.0609], ["O", "8g", 0.239, 0.4666, 0.25]], "relaxed_in": "r²SCAN", "starting_structure": "a measured one from the Crystallography Open Database"}, "values": {"lines_allowed_by_symmetry": 15, "strongest_line_cm-1": 242, "strongest_line_percent_of_area": 29, "strongest_line_efficiency_1e-9_per_cm_per_sr": 51, "total_efficiency_1e-9_per_cm_per_sr": 180, "lines": [{"frequency_cm-1": 165, "symmetry": "B3g", "area_percent_of_strongest": 9, "kinetic_energy_and_motion": "O 70%, P 30%; shifts PO₄ groups"}, {"frequency_cm-1": 192, "symmetry": "B1g", "area_percent_of_strongest": "<1", "kinetic_energy_and_motion": "O 100%; turns PO₄ groups"}, {"frequency_cm-1": 242, "symmetry": "Ag", "area_percent_of_strongest": 100, "kinetic_energy_and_motion": "O 72%, P 28%; shifts PO₄ groups"}, {"frequency_cm-1": 246, "symmetry": "B1g", "area_percent_of_strongest": 3, "kinetic_energy_and_motion": "O 71%, P 29%; shifts PO₄ groups"}, {"frequency_cm-1": 300, "symmetry": "B2g", "area_percent_of_strongest": 2, "kinetic_energy_and_motion": "O 100%; turns PO₄ groups"}, {"frequency_cm-1": 400, "symmetry": "B3g", "area_percent_of_strongest": "<1", "kinetic_energy_and_motion": "O 87%; turns PO₄ groups"}, {"frequency_cm-1": 426, "symmetry": "Ag", "area_percent_of_strongest": 33, "kinetic_energy_and_motion": "O 99%; bends PO₄ groups"}, {"frequency_cm-1": 466, "symmetry": "B2g", "area_percent_of_strongest": 14, "kinetic_energy_and_motion": "O 100%; bends PO₄ groups"}, {"frequency_cm-1": 538, "symmetry": "B1g", "area_percent_of_strongest": 1, "kinetic_energy_and_motion": "O 69%, P 31%; bends PO₄ groups"}, {"frequency_cm-1": 541, "symmetry": "Ag", "area_percent_of_strongest": 65, "kinetic_energy_and_motion": "O 71%, P 29%; bends PO₄ groups"}, {"frequency_cm-1": 662, "symmetry": "B3g", "area_percent_of_strongest": "<1", "kinetic_energy_and_motion": "O 85%, P 15%; bends PO₄ groups"}, {"frequency_cm-1": 898, "symmetry": "B1g", "area_percent_of_strongest": 16, "kinetic_energy_and_motion": "O 60%, P 40%; stretches P–O antisymmetrically"}, {"frequency_cm-1": 942, "symmetry": "Ag", "area_percent_of_strongest": 27, "kinetic_energy_and_motion": "O 78%, P 22%; stretches P–O"}, {"frequency_cm-1": 1044, "symmetry": "Ag", "area_percent_of_strongest": 40, "kinetic_energy_and_motion": "O 81%, P 19%; stretches P–O"}, {"frequency_cm-1": 1167, "symmetry": "B3g", "area_percent_of_strongest": 37, "kinetic_energy_and_motion": "O 58%, P 42%; stretches P–O antisymmetrically"}], "optical_modes_by_where_symmetry_allows_them": {"Raman": "5Ag + 4B1g + 2B2g + 4B3g", "infrared": "5B1u + 6B2u + 4B3u", "neither Raman nor infrared": "3Au"}, "mean_electronic_permittivity": 3.04}, "ground_state": {"method": "r²SCAN", "program": "dft", "energy_above_hull_meV_per_atom": 0, "magnetic_order": "none"}, "notes_on_the_results": {"notes": ["In the vibration at 242 cm⁻¹, with the largest move of an atom taken as 0.1 Å, the first-order changes of length include −0.01 to +0.07 Å for In–O (2.08 to 2.22 Å long, and changing most at 2.08).", "For the three strongest lines, the sites with at least 15% of the kinetic energy are: O2 (49%), P (28%) and O1 (22%) in the Ag line at 242 cm⁻¹; O1 (45%), P (29%) and O2 (26%) in the Ag line at 541 cm⁻¹; O1 (79%) and P (19%) in the Ag line at 1044 cm⁻¹. An element's sites are numbered in the structure's order.", "A separate calculation of its harmonic spectrum, by frozen waves, found no imaginary mode at its own wavevectors."]}, "run_times": {"this_property": ["r²SCAN DFPT Γ-point phonons, permittivity and Born charges with their ground state (12 atoms, 60 k-points, further k-points of its own for the field's response): 15 s on 16 vCPUs (AMD EPYC).", "r²SCAN DFPT Raman tensors and χ⁽²⁾ with their ground state (12 atoms, 48 k-points, 144-point k-mesh for the density and further k-points of its own for the field's response): 37 s on 16 vCPUs (AMD EPYC).", "Together these used 14 vCPU-minutes."]}}